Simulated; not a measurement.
{"material": "P-6m2 WN(10-10) on P4/mmm Ba₂Nb₅O₉(001)", "family": "joints between two conductors", "design": {"substrate": "Ba2Nb5O9", "film": "WN", "fit": 1}, "method": "One abrupt interface between two stoichiometric slabs in vacuum, at 0 K, with the film strained to the substrate. Indices are on the axes of each space group's standard setting. Each crystal was relaxed beforehand in r²SCAN+rVV10 in VASP. The learned potential PET-MAD ranked its faces and endings, and with D3 chose the arrangement, and but for magnetic metals and some other magnets set the film's thinning and inner displacements and each slab's far face, which DFT holds as they are. r²SCAN+rVV10 in our DFT code (PAW, 480 eV, dipole correction) relaxed up to 6 Å on each side of the interface, and the same atoms of each slab alone, for up to three pairs of endings. The values are those of the pair with the highest work of separation less the cost of its two cuts, which is the potential's less what the bare slabs gain in DFT.", "check_against_measurements": {"summary": "The works were compared with published values for 30 pairs. The 6 pairs of solid elements, whose values rest on estimated surface energies, were 0.27 J/m² off (root mean square), but the 24 of a metal on a carbide, nitride or boride, mostly measured as liquid drops and then raised by 28% (the median by which the solid metals' calculated surface energies exceed their liquids' measured surface tensions), were 1.3 J/m² too high on average, and their differences hardly beat predicting none (1.15 against 1.26 J/m²). The work functions of 41 faces, nearly all of elements, were 0.31 eV off, and 0.11 eV too low on average. Works between other compounds, and the distance, are unchecked. About a fifth of the library was added after this comparison: most of its magnets, ordered alloys and semimetals, every crystal of over 24 atoms, and those with Pr, Nd or a noble gas.", "properties": {"work of separation": {"bar": "missed, with an error in a change of 1.18 J/m², against a bar of 0.45 and 1.44 for predicting no change", "least_change_taken_as_resolved": "1.45 J/m²"}, "contact potential": {"bar": "missed, with an error in a change of 0.41 eV, against a bar of 0.30 and 0.82 for predicting no change", "least_change_taken_as_resolved": "0.45 eV"}}}, "warnings": ["Nothing tests how far the two crystals would react in time, or whether this interface could be grown. Other faces, endings or oxygen contents can give very different values."], "substrate": {"formula": "Ba2Nb5O9", "space_group": "P4/mmm", "lattice_lengths_A": [4.168, 4.168, 12.203], "face": "(001)", "cells_in_the_ending": 1, "outer_planes_before_relaxing": "NbO₂, Nb₂O at 2.1 Å", "on_the_relaxed_bare_face": "each element's outermost atom lies at a depth of 0.0 Å for O, 0.1 Å for Nb and 6.1 Å for Ba", "bare_work_function_eV": 3.09}, "film": {"formula": "WN", "space_group": "P-6m2", "lattice_lengths_A": [2.845, 2.845, 2.888], "face": "(10-10)", "cells_in_the_ending": 1, "outer_planes_before_relaxing": "N, W at 0.8 Å, N at 2.5 Å", "on_the_relaxed_bare_face": "each element's outermost atom lies at a depth of 0.0 Å for N and 0.7 Å for W", "note": "The lattice lengths are the unstrained crystal's, and the bare levels the strained film's.", "bare_work_function_eV": 5.07}, "fit": "2 cells of WN(10-10) on 1 of Ba₂Nb₅O₉(001), with [1-213] along [100], in 17.4 Å² and 36 atoms; the film is strained by +3.6% and +2.1% in the plane and −1.8% along its normal", "values": {"work_of_separation_J_per_m2": 2.46, "shortest_distance_across_A": 2.16, "contact_potential_eV": 1.98}, "standard_errors": {}, "definitions": {"work_of_separation_J_per_m2": "The energy to part the interface into two relaxed slabs, with the film still strained.", "shortest_distance_across_A": "The shortest distance between an atom of the substrate and one of the film.", "contact_potential_eV": "The film's work function less the substrate's, on the bare faces that join."}, "search": ["the learned potential PET-MAD, with D3's dispersion, relaxed 32 placings of 2 pairs of endings, and has a work of separation of 2.22 J/m² for this one", "Ba₂Nb₅O₉ ends, before relaxing and in one cell of its face, in NbO₂, Nb₂O at 2.1 Å", "WN ends, before relaxing and in one cell of its face, in N, W at 0.8 Å, N at 2.5 Å"], "other_endings": ["in the same DFT with Ba₂Nb₅O₉ ending in BaO, NbO₂ at 2.1 Å, which ranks 0.86 J/m² behind: contact potential +3.04 eV and work of separation 1.60 J/m², with a bare work function of 2.04 eV for Ba₂Nb₅O₉ and N–Ba nearest across (its joined cell's furthest atom, of Ba, moved 0.13 Å)"], "bonding": "shortest distance across 2.16 Å (N–Nb, the film's atom first); contacts within 1.17 times their covalent radii and 0.7 Å of both atoms' shortest: N–Nb 11.5 per nm² at 2.16–2.17 Å, W–Nb 11.5 per nm² at 2.85 Å", "structure": {"cell_A": [[4.168, 0.0, 0.0], [0.0, 4.168, 0.0], [0.0, 0.0, 35.84]], "symbols": "Ba O Nb O O O Ba O O Nb Nb Nb O Nb O O W N W N W N W N W N W N W N W N W N W N", "substrate_atoms": 16, "positions_from_the_learned_potential_A": [[0.01, 4.17, 6.7], [2.08, 2.08, 6.57], [2.08, 2.08, 8.55], [4.17, 2.08, 8.53], [2.09, 4.16, 8.53], [2.08, 2.08, 10.52], [0.0, 4.17, 10.67], [0.0, 2.08, 12.55], [2.09, 4.17, 12.55], [2.09, 2.08, 12.71], [0.01, 2.08, 14.72], [2.09, 0.0, 14.73], [0.01, 0.0, 14.65], [2.09, 2.08, 17.25], [0.01, 2.08, 16.68], [2.09, 4.17, 16.68], [3.12, 1.05, 29.27], [3.13, 3.13, 28.62], [2.09, 0.0, 26.99], [2.08, 2.09, 26.15], [3.12, 1.05, 24.54], [3.12, 3.13, 23.75], [2.08, 0.0, 22.12], [2.09, 2.08, 21.39], [3.12, 1.05, 19.73], [3.07, 3.06, 18.99], [1.04, 3.13, 29.27], [1.04, 1.04, 28.62], [0.0, 2.09, 26.99], [4.17, 0.0, 26.15], [1.04, 3.13, 24.54], [1.03, 1.04, 23.75], [4.16, 2.08, 22.12], [0.0, 4.17, 21.37], [1.06, 3.11, 19.72], [1.11, 1.1, 18.99]], "relaxed_positions_A": [[0.01, 4.17, 6.7], [2.08, 2.08, 6.57], [2.08, 2.08, 8.55], [4.17, 2.08, 8.53], [2.09, 4.16, 8.53], [2.08, 2.08, 10.52], [0.0, 4.17, 10.67], [0.0, 2.08, 12.53], [2.08, 4.17, 12.53], [2.08, 2.08, 12.71], [0.0, 2.08, 14.71], [2.08, -0.0, 14.71], [0.0, -0.0, 14.67], [2.09, 2.08, 17.28], [0.0, 2.08, 16.65], [2.09, 4.17, 16.65], [3.13, 1.04, 29.27], [3.13, 3.12, 28.62], [2.09, -0.0, 26.99], [2.09, 2.08, 26.15], [3.13, 1.04, 24.54], [3.12, 3.12, 23.75], [2.08, -0.0, 22.11], [2.08, 2.08, 21.38], [3.12, 1.04, 19.73], [3.05, 3.05, 18.96], [1.05, 3.12, 29.27], [1.05, 1.04, 28.62], [0.01, 2.08, 26.99], [4.17, -0.0, 26.15], [1.04, 3.12, 24.54], [1.04, 1.04, 23.75], [4.17, 2.08, 22.11], [0.0, 4.16, 21.39], [1.05, 3.12, 19.73], [1.12, 1.12, 18.96]], "largest_force_eV_per_A": 0.016}, "run_times": ["structure search with the learned potential PET-MAD and D3 (36 atoms): 153 s on 16 vCPUs (AMD EPYC).", "r²SCAN+rVV10 relaxation of a slab in our DFT code, 3 runs (16 to 36 atoms): 72 to 227 s each on 16 vCPUs (AMD EPYC, Intel Xeon).", "r²SCAN+rVV10 single point of a slab in our DFT code, 3 runs (16 to 36 atoms): 46 to 142 s each on 16 vCPUs (AMD EPYC).", "r²SCAN+rVV10 relaxation of a slab in our DFT code, 2 runs (20 to 36 atoms): 32 to 44 s each on 16 vCPUs (AMD EPYC).", "r²SCAN+rVV10 single point of a slab in our DFT code, 2 runs (20 to 36 atoms): 20 to 53 s each on 16 vCPUs (AMD EPYC)."]}